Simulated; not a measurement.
{"formula": "La3FeInS7", "space_group": "P6_3", "property": "piezoelectric response", "method": {"name": "r²SCAN, from the Berry phases and stresses of strained cells, the Born charges and the vibrations at Γ, at 0 K, with those charges from Berry phases, and with the electronic permittivity in HSE06, in its magnetic order and averaged over that order's domains", "program": "dft", "known_error": "In our tests of r²SCAN on three crystals like wurtzite, d₃₃ was 2 to 20% from the measured one, and a soft crystal's coefficients, or those whose electrons' and atoms' parts largely cancel, can be much further off; none of those tests was on a magnet."}, "notes": ["Perturbation theory here doesn't take r²SCAN with spin, so the electronic permittivity, on which k² and g rest in part, is HSE06's. In our tests HSE06's electronic permittivity was 5% below the measured one in MnO, and 7 to 25% below PBEsol+U's in four oxides.", "The coefficients are the independent ones of one structural domain, in Voigt's notation, with x along a and y in the plane of a and b. e is for a held strain, and d for a free crystal. Both change sign in the inverted crystal.", "The remaining notes are on the crystal's structure and ground state.", "r²SCAN can choose the wrong magnetic order, or give one to a crystal that really has none."], "caution": "The crystal's structure or ground state is in some doubt; see the notes after the results.", "structure": {"cell": {"a": 10.179, "c": 6.337}, "sites": [["La", "6c", 0.1497, 0.3737, 0], ["Fe", "2a", 0, 0, 0.3109], ["In", "2b", "1/3", "2/3", 0.4275], ["S", "2b", "1/3", "2/3", 0.8067], ["S", "6c", 0.0829, 0.5683, 0.2613], ["S", "6c", 0.0939, 0.2268, 0.5722]], "relaxed_in": "r²SCAN", "starting_structure": "a measured one from the Crystallography Open Database"}, "values": {"largest_longitudinal_e_C_per_m2": 1.26, "largest_longitudinal_d_pC_per_N": 29.0, "largest_shear_d_pC_per_N": 30.1, "size_of_hydrostatic_d_pC_per_N": 9.8, "largest_longitudinal_g_mV_m_per_N": 138, "largest_thickness_coupling_k2_percent": 11.5, "largest_shear_thickness_coupling_k2_percent": 8.8, "largest_clamped_film_e31f_C_per_m2": 0.8, "largest_harvesting_figure_GPa": 3.3, "e_C_per_m2": {"e14": -0.06, "e15": 0.05, "e31": 0.05, "e33": -1.26}, "d_pC_per_N": {"d14": -2.1, "d15": 1.6, "d31": 9.6, "d33": -29.0}, "elastic_constants_GPa": {"C11": 94.4, "C12": 37.8, "C13": 41.9, "C33": 71.1, "C44": 27.7}}, "ground_state": {"method": "r²SCAN", "program": "dft", "energy_above_hull_meV_per_atom": 13, "magnetic_order": "antiferromagnetic", "kind_of_order_is_decided_in_this_method": false}, "notes_on_the_results": {"notes": ["The longitudinal e is largest in size along c, at −1.26 C/m². Of that, −0.09 comes from the electrons with the atoms held, and −1.17 from the atoms' shifts, to which the vibration at 146 cm⁻¹ (61% S and 30% Fe, by kinetic energy) gives −1.13.", "A plate's most nearly longitudinal thickness vibration has a coupling k² of up to 11.5%, with the plate's normal along c. Along it, the static permittivity with the cell held is 19.5, and the stiffness against stretching is 71 GPa. A shear thickness vibration's k² is up to 8.8%, with the normal along any direction 34° from c. Its motion is along (x, y, z) = (0.77, 0.02, −0.63) if the normal lies between x and z, with an e of 0.57 C/m² in size and a stiffness at zero field of 20.5 GPa. The static permittivity along that normal is 18.6.", "In a film that its substrate holds in the plane, the transverse coefficient e₃₁,f, which is the charge on its faces for a stretch in the plane, is up to 0.80 C/m² in size, with the film's normal along c. With that normal, e₃₁,f is +0.80 C/m² for any stretch in the plane. Of the +0.80, +0.06 comes from the electrons with the atoms held, and +0.74 from the atoms' shifts, to which the vibration at 146 cm⁻¹ (61% S and 30% Fe, by kinetic energy) gives +0.51. The harvesting figure e₃₁,f²/ε is up to 3.3 GPa, with the normal along c, where the film's relative permittivity is 22.0.", "In size, the largest longitudinal d is 29.0 pC/N, along c. The largest voltage coefficient g of a plate with electrodes on its faces, which is d over the free crystal's permittivity, both along its normal, is 138 mV m/N, along c. The largest shear coefficient of any cut is 30.1 pC/N in size, with the field along any direction 35° from c, and the shear in a plane that contains the field. The hydrostatic coefficient, which is the polarisation that an equal pressure on all sides gives, is 9.8 pC/N in size. For a field along the polar axis, in whichever sense gives the larger result, the least of the three principal strain coefficients is −10.3 pC/N.", "A comparison in PBEsol, with a U of 3.5 eV on Fe, on the crystal relaxed again, gave no result. Under a small strain the magnetic atoms' orbitals changed their filling, so the response couldn't be followed. That relaxation, and any run in PBEsol with phonons or Berry phases, count in this record's times, but not in its values.", "The remaining notes are on the crystal's structure and ground state.", "The magnetic order is undecided, since the states that were compared may fill their orbitals differently.", "A distortion to a lower symmetry strains the crystal by up to 0.6% and shifts atoms by up to 0.04 Å, which is averaged out in the structure that is given.", "Without a U, the gap in r²SCAN of a compound with moments on an open d shell can be several times too narrow."]}, "run_times": {"this_property": ["r²SCAN finite-difference Γ-point phonons with their ground state (24 atoms, 45 k-points, spin-polarised): 70 min on 16 vCPUs (AMD EPYC).", "r²SCAN single point with Berry-phase polarisation, 82 runs (24 atoms, spin-polarised): from 83 s (96 k-points) to 9.8 min (175 k-points) on 16 vCPUs, summing to 4.3 h.", "HSE06 single point (24 atoms, 16 k-points, spin-polarised): 4.9 min on 16 vCPUs (Intel Xeon).", "HSE06 DFPT permittivity and Born charges with their ground state (24 atoms, 16 k-points, further k-points of its own for the field's response, spin-polarised): 26 min on 32 vCPUs (Intel Xeon).", "PBEsol+U single point, 4 runs (spin-polarised): from 50 s (48 atoms, 12 k-points) to 3.3 min (48 atoms, 40 k-points) on 16 vCPUs (AMD EPYC), summing to 6.5 min.", "PBEsol+U search for the lowest filling of the orbitals (48 atoms, 4 k-points, spin-polarised, light settings): 9.4 min on 16 vCPUs (AMD EPYC).", "PBEsol+U relaxation (48 atoms, 12 k-points, spin-polarised, 6 steps): 1.8 min on 16 vCPUs (AMD EPYC).", "PBEsol+U single point with band energies, 3 runs (24 atoms, 80 k-points, spin-polarised): from 65 s (bands at 17 k-points) to 2.1 min (bands at 54 k-points) on 16 vCPUs (AMD EPYC), summing to 4.8 min.", "PBEsol+U DFPT Γ-point phonons, permittivity and Born charges with their ground state (24 atoms, 32 k-points, 256-point k-mesh for the field's response in a reduced basis, spin-polarised): 92 min on 32 vCPUs (Intel Xeon).", "PBEsol+U single point with Berry-phase polarisation, 7 runs (24 atoms, 96 k-points, spin-polarised): 62 s to 1.7 min each on 16 vCPUs (AMD EPYC), summing to 10 min.", "Together these used 159 vCPU-hours."]}}